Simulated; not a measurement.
{"formula": "Cu6TaNbSe8", "space_group": "F-43m", "property": "band gap under pressure", "method": {"name": "r²SCAN, from cells of slightly less and more volume with the shape and atoms relaxed, at 0 K", "program": "dft", "known_error": "In our tests of r²SCAN on nine mostly stiff crystals without moments, the gap's dE/d ln V was on average 1.0 eV from the measured one and its dE/dP 7 meV per GPa, though a soft crystal's error per GPa can be many times that."}, "notes": ["The slopes leave out spin–orbit coupling, which can change them.", "The remaining notes are on the crystal's structure and ground state.", "r²SCAN puts Cu's and Ag's filled d levels too high, so such a compound's gap is typically 0.6 to 1.1 eV too narrow, and can close."], "caution": "Some of these results are doubtful; see the notes after them.", "values": {"gap_slope_with_pressure_meV_per_GPa": -10.4, "gap_slope_with_log_volume_eV": 0.39, "least_direct_gap_slope_with_log_volume_eV": null, "hydrostatic_bulk_modulus_GPa": 38.0}, "structure": {"cell": {"a": 11.33}, "sites": [["Cu", "24f", 0.2503, 0, 0], ["Ta", "4a", 0, 0, 0], ["Nb", "4b", 0.5, 0.5, 0.5], ["Se", "16e", 0.1245, 0.1245, 0.1245], ["Se", "16e", 0.6247, 0.6247, 0.6247]], "relaxed_in": "r²SCAN", "starting_structure": "a calculated one from the Materials Project"}, "ground_state": {"method": "r²SCAN", "program": "dft", "energy_above_hull_meV_per_atom": 0, "band_gap_eV": 1.63, "band_gap_with_spin_orbit_eV": 1.61, "magnetic_order": "none"}, "notes_on_the_results": {"notes": ["With 2% less and more volume (steps of 0.02 in ln V), and the shape and atoms relaxed, the pressure changes by +0.79 and −0.73 GPa, which is a bulk modulus of 38.0 GPa.", "The r²SCAN gap changes by −9 meV when squeezed and by +7 meV when stretched, so dE/d ln V is 0.39 eV and dE/dP is −10.4 meV per GPa.", "The least direct gap is given no slope, since the cell folds the bands of a smaller one.", "A slope of under 1 eV in the volume is within the method's error, so even its sign is unsure."]}, "run_times": {"this_property": ["r²SCAN relaxation in a fixed cell, 3 runs (16 atoms, 5×5×5 k-mesh): from 16 s (2 steps) to 21 s (5 steps) on 16 vCPUs (AMD EPYC), summing to 57 s.", "r²SCAN single point with band energies, 3 runs (16 atoms, 3×3×3 k-mesh, bands at 9 k-points): 20 to 22 s each on 4 vCPUs (AMD EPYC), summing to 63 s.", "Together these used 19 vCPU-minutes."]}}